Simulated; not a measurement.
{"formula": "Ca2Cr2O7", "space_group": "P-1", "property": "magnetic ordering temperature, exchange couplings and magnons", "method": {"name": "r²SCAN+U (U = 1 eV on Cr) fit to collinear orders' energies, with a classical Monte Carlo", "program": "The DFT code and UppASD 6.0.2", "known_error": "On oxides and fluorides with a U it was mostly too low, and came within a quarter of the measured ordering temperature for 7 of 9 in our first test but only 1 of 11 in a second, where it gave 0.1 to 2 times the measured one, and it was far too high for a ferromagnetic iodide."}, "notes": ["These values belong to the calculated collinear order, which may well not be the real one, and another order would have others.", "The couplings are from the energies of collinear orders, with the relaxed crystal held. 25 runs were made, in cells of up to 44 atoms. The k-meshes have 36 to 72 points.", "The Curie–Weiss temperature is much rougher than an ordering temperature, and can have the wrong sign where couplings compete.", "A coupling's neighbours are the number of such pairs that an atom of its first site has, on average.", "With the same couplings, quantum spins S would have mean-field and Curie–Weiss temperatures (S + 1)/S times as large as these classical ones.", "With a U the couplings and magnons may still be too strong. Classical spins order too low, which can hide that in the temperature.", "An element's sites are numbered as they come in the structure.", "The remaining notes are on the crystal's structure and ground state.", "r²SCAN+U can choose the wrong magnetic order, or give one to a crystal that really has none."], "caution": "The crystal's structure or ground state is in some doubt; see the notes after the results.", "values": {"curie_temperature_K": 18, "mean_field_temperature_K": 89, "curie_weiss_temperature_K": 83, "model_keeps_the_order": true, "magnon_bandwidth_meV": 98, "spin_wave_stiffness_meV_Å2": 20, "exchange_stiffness_pJ_per_m": 0.12, "mean_spins_with_what_they_induce_μB": {"Cr1": 1.0, "Cr2": 1.0}, "chief_couplings": [{"pair": "Cr1–Cr1", "distance_Å": 2.85, "neighbours": 1, "J_meV": 14.0}, {"pair": "Cr1–Cr2", "distance_Å": 3.31, "neighbours": 1, "J_meV": 11.8}, {"pair": "Cr1–Cr2", "distance_Å": 4.22, "neighbours": 1, "J_meV": 0.3}, {"pair": "Cr1–Cr2", "distance_Å": 4.43, "neighbours": 1, "J_meV": 2.3}, {"pair": "Cr1–Cr2", "distance_Å": 5.9, "neighbours": 1, "J_meV": -0.6}, {"pair": "Cr1–Cr2", "distance_Å": 6.01, "neighbours": 1, "J_meV": 0.27}, {"pair": "Cr1–Cr2", "distance_Å": 6.07, "neighbours": 1, "J_meV": 0.19}]}, "structure": {"cell": {"a": 6.655, "b": 6.903, "c": 6.964, "alpha": 86, "beta": 62.92, "gamma": 83.82}, "sites": [["Ca", "2i", 0.2273, 0.4222, 0.2371], ["Ca", "2i", 0.2418, 0.8399, 0.8256], ["Cr", "2i", 0.2239, 0.934, 0.349], ["Cr", "2i", 0.3055, 0.3375, 0.7309], ["O", "2i", 0.0277, 0.8946, 0.6309], ["O", "2i", 0.1429, 0.1792, 0.9186], ["O", "2i", 0.1575, 0.4502, 0.6074], ["O", "2i", 0.2374, 0.7748, 0.1827], ["O", "2i", 0.3712, 0.5066, 0.8578], ["O", "2i", 0.3919, 0.1198, 0.2517], ["O", "2i", 0.4476, 0.7911, 0.4348]], "relaxed_in": "r²SCAN+U (U = 1 eV on Cr)", "starting_structure": "a guess, made by putting other elements into another crystal's structure, and relaxing or resizing it with learned potentials"}, "ground_state": {"method": "r²SCAN+U", "program": "dft", "energy_above_hull_meV_per_atom": 55, "magnetic_order": "ferromagnetic", "kind_of_order_is_decided_in_this_method": false}, "notes_on_the_results": {"notes": ["They are fitted to E = −Σ J e·e over pairs of unit vectors, so a positive J favours parallel spins. There are 16 couplings, out to 6.1 Å, which take in those of longer bonds. Of the couplings, 9 are too small to tell from none, and taken as none. The fit misses the energies by 0.13 meV per spin, where those energies span 22 meV per spin.", "All of one atom's couplings add up to: Cr1 +28.3, Cr2 +14.3 meV.", "In the model this order is stable against every small turn, so no spiral, canting or other order lies lower.", "The magnons are from linear spin-wave theory without anisotropy. Their stiffness is the geometric mean of three principal values that run from 8.8 to 96 meV Å².", "The remaining notes are on the crystal's structure and ground state.", "The magnetic order is undecided, since the lowest states are too close to rank with confidence.", "The gap depends on the order: in r²SCAN+U and on the same k-points, another state, with opposed spins and no net moment, has a gap that is 0.12 eV wider.", "In our tests on oxides of tetravalent or pentavalent Cr, so narrow a gap in r²SCAN with a U was typically a quarter of HSE06's. So it may be several times too narrow, though the only one that we could set against measurement was too wide."]}, "run_times": {"this_property": ["r²SCAN+U single point, 25 runs (spin-polarised): from 21 s (22 atoms, 72 k-points) to 51 s (44 atoms, 40 k-points) on 16 vCPUs (AMD EPYC), summing to 15 min.", "UppASD, classical Heisenberg Monte Carlo temperature scan with the model's ground state and spin waves (4 spins and 13 couplings per cell, supercells of some thousands of spins): 22 s on 16 vCPUs (Intel Xeon).", "Together these used 4.1 vCPU-hours."]}}